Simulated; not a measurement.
{"formula": "NaPd5As2", "space_group": "Immm", "property": "Bader charges", "method": {"name": "r²SCAN, with Bader's analysis of the density", "program": "our DFT code", "known_error": "In our tests on over 100 crystals, our DFT code's and VASP's mean charges of an element differed by 0.01 e in the median, and by about 0.3 e at most, in perchlorates, where our DFT code's match a calculation with all the electrons."}, "notes": ["A Bader charge is not an oxidation state: in a salt it's usually smaller, and in an alloy it also counts how the atoms share the space.", "Our own script averages the atoms' charges, and gives any maximum of the density on a bond between two like atoms of a non-metal or metalloid to those atoms.", "Electrons between the atoms, as in an electride, count as an atom's unless the density has a maximum there."], "values": {"mean_charges_e": {"Na": 0.84, "Pd": -0.17, "As": -0.01}, "mean_basin_volumes_Å3": {"Na": 9.4, "Pd": 18.7, "As": 17.9}}, "structure": {"cell": {"a": 3.97, "b": 7.261, "c": 9.609}, "sites": [["Na", "2a", 0, 0, 0], ["Pd", "2d", 0.5, 0, 0.5], ["Pd", "8l", 0, 0.1922, 0.3481], ["As", "4j", 0.5, 0, 0.2481]], "relaxed_in": "r²SCAN", "starting_structure": "a calculated one from the Alexandria database"}, "ground_state": {"method": "r²SCAN", "program": "our DFT code", "energy_above_hull_meV_per_atom": 15, "magnetic_order": "none"}, "run_times": {"this_property": ["Our DFT code, r²SCAN single point with Bader charges (8 atoms, 640 k-points): 45 s on 4 vCPUs (Intel Xeon)."]}}